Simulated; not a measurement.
{"formula": "Na2MnP2O7", "space_group": "P1", "property": "magnetic ground state among collinear orders", "method": {"name": "r²SCAN+U (U = 1.7 eV on Mn)", "program": "dft", "known_error": "On oxides and halides with a U in our tests, it told rightly whether a magnet has a net moment or is an antiferromagnet in 158 of 184, missed measured ordered moments by 0.3 μB on average, and gave an order to 10 of 11 that really have none. Its competing phases and elements may have used any of our builds. Put on one zero, their energies agreed within 0.13 meV per atom in nine of ten, but about one magnetic run in fifty ended in another state."}, "notes": ["The moments are spins alone, and a site's is that within a sphere whose radius is about 0.4 of its atom's shortest bond.", "A label such as Mn1 counts that element's sites, in the structure's order.", "In our tests on oxides of divalent Mn or Ni, the gap in r²SCAN with a U was mostly too narrow, by up to 1.8 eV."], "caution": "Some of these results are doubtful; see the notes after them.", "structure": {"cell": {"a": 6.662, "b": 9.561, "c": 11.008, "alpha": 64.92, "beta": 86.01, "gamma": 73.06}, "sites": [["Na", "1a", 0, 0, 0], ["Na", "1a", -0.0437, 0.6092, 0.3264], ["Na", "1a", 0.2207, 0.3972, 0.6029], ["Na", "1a", 0.336, 0.6526, 0.833], ["Na", "1a", 0.4415, 0.987, 0.9078], ["Na", "1a", 0.5581, 0.6917, 0.482], ["Na", "1a", 0.6293, 0.3131, 0.4396], ["Na", "1a", 0.7457, 0.357, 0.0553], ["Mn", "1a", 0.242, 1.001, 0.2289], ["Mn", "1a", 0.3131, 0.3926, 0.1841], ["Mn", "1a", 0.8636, 0.6016, 0.7505], ["Mn", "1a", 0.9451, 0.996, 0.7039], ["P", "1a", 0.0168, 0.7961, 0.5051], ["P", "1a", 0.1692, 0.1989, 0.4287], ["P", "1a", 0.2983, 0.3055, 0.9202], ["P", "1a", 0.4659, 0.944, 0.6553], ["P", "1a", 0.5132, 0.6813, 0.1667], ["P", "1a", 0.6702, 0.3147, 0.7591], ["P", "1a", 0.7175, 0.0455, 0.2805], ["P", "1a", 0.8936, 0.6828, 0.0121], ["O", "1a", 0.0396, 0.7892, 0.6456], ["O", "1a", 0.031, 0.5759, 0.1403], ["O", "1a", 0.1531, 0.2019, 0.2895], ["O", "1a", 0.1616, 0.4286, 0.7945], ["O", "1a", 0.2063, 0.8123, 0.4226], ["O", "1a", 0.2158, 0.1644, 0.0062], ["O", "1a", 0.2346, 0.3465, 0.4142], ["O", "1a", 0.2874, 0.9444, 0.7507], ["O", "1a", 0.3201, 0.8257, 0.1395], ["O", "1a", 0.3639, 0.0425, 0.5043], ["O", "1a", 0.3645, 0.3859, -0.0032], ["O", "1a", 0.4829, 0.5636, 0.1159], ["O", "1a", 0.5104, 0.2219, 0.8634], ["O", "1a", 0.5639, 0.3996, 0.6193], ["O", "1a", 0.5688, 0.7747, 0.6653], ["O", "1a", 0.57, 0.9535, 0.2755], ["O", "1a", 0.6139, 0.0279, 0.675], ["O", "1a", 0.6113, 0.2164, 0.266], ["O", "1a", 0.6164, 0.6002, 0.3071], ["O", "1a", 0.6767, 0.7697, 0.0613], ["O", "1a", 0.6968, 0.4298, 0.8145], ["O", "1a", 0.826, 0.9551, 0.4318], ["O", "1a", 0.8422, 0.5877, 0.9444], ["O", "1a", 0.868, 0.1771, 0.7803], ["O", "1a", 0.895, 0.0427, 0.185], ["O", "1a", 0.9463, 0.6502, 0.5199], ["O", "1a", 0.9738, 0.8208, 0.9159], ["O", "1a", 0.979, 0.1798, 0.5096]], "relaxed_in": "r²SCAN+U (U = 1.7 eV on Mn)", "starting_structure": "a calculated one from the Materials Project"}, "values": {"magnetic_order": "ferrimagnetic", "kind_of_order_is_decided_in_this_method": true, "net_moment_μB_per_formula_unit": 0.0, "site_moments_μB": {"Mn1": 4.28, "Mn2": -4.18, "Mn3": 4.18, "Mn4": -4.28}, "list_of_orders": [{"order": "spins opposed in all of the Mn1–Mn2 pairs at 3.73 Å, all of the Mn2–Mn3 pairs at 5.11 Å, all of the Mn1–Mn4 pairs at 5.45 Å, none of the Mn2–Mn3 pairs at 5.83 Å and all of the Mn3–Mn4 pairs at 5.89 Å", "energy_meV_per_magnetic_atom": -2.7}, {"order": "spins opposed in all of the Mn1–Mn2 pairs at 3.73 Å, none of the Mn2–Mn3 pairs at 5.11 Å, all of the Mn1–Mn4 pairs at 5.45 Å, all of the Mn2–Mn3 pairs at 5.83 Å and all of the Mn3–Mn4 pairs at 5.89 Å", "energy_meV_per_magnetic_atom": -2.7}, {"order": "spins opposed in all of the Mn1–Mn2 pairs at 3.73 Å, all of the Mn2–Mn3 pairs at 5.11 Å, none of the Mn1–Mn4 pairs at 5.45 Å, none of the Mn2–Mn3 pairs at 5.83 Å and all of the Mn3–Mn4 pairs at 5.89 Å", "energy_meV_per_magnetic_atom": -2.6}, {"order": "the ground state's order (spins opposed in all of the Mn1–Mn2 pairs at 3.73 Å, all of the Mn2–Mn3 pairs at 5.11 Å, all of the Mn1–Mn4 pairs at 5.45 Å, all of the Mn2–Mn3 pairs at 5.83 Å and all of the Mn3–Mn4 pairs at 5.89 Å)", "energy_meV_per_magnetic_atom": -2.6}, {"order": "parallel spins", "energy_meV_per_magnetic_atom": 0}]}, "ground_state": {"method": "r²SCAN+U", "program": "dft", "energy_above_hull_meV_per_atom": 2}, "notes_on_the_results": {"notes": ["By their coarse meshes of k-points, the list's energies can be several meV off.", "The crystal's relaxation moved far from the starting structure.", "Its opposed Mn moments are equal, as in an antiferromagnet, and it counts as ferrimagnetic only because no symmetry relates their sites. Spins are opposed in all of the Mn1–Mn2 pairs at 3.73 Å and in all of the Mn3–Mn4 pairs at 3.78 Å.", "No state is clearly lower than this one, of those found from 32 collinear starts. The list's distances and energies, per Mn, are from rougher runs with fewer k-points, on the structure relaxed from parallel spins. With the full k-points, and relaxed only where that promised a gain, this state lies 2.6 meV per Mn below parallel spins. Relaxing this order promised next to no gain, so its structure is the one to which the parallel start relaxed. The list leaves out further states, from −2.6 up."]}}